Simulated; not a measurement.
{"formula": "Pd5InAs", "space_group": "P4/mmm", "property": "surface energy and work function", "of": {"face": "(0 0 1)", "terminations": ["As, with 2 Pd at 1.49 Å beneath it as cut", "2 Pd, with PdIn at 2.03 Å beneath it as cut"]}, "method": {"name": "r²SCAN on a slab", "program": "dft", "known_error": "In our r²SCAN tests, work functions were 0.2 eV too low on average and up to 0.7 (37 faces of 16 crystals), and five elements' mean surface energies within 21% of measurement; compounds' are untested."}, "notes": ["The surface stress is rough: in our test on one face of a metal, it went from 0.8 to 1.9 N/m with the mesh and the thickness.", "The cut breaks 24.9 Pd–As (2.50 Å) and 12.4 Pd–Pd (2.98 Å) bonds per nm², for the two new faces together.", "The slab's two sides differ, so its energy and stress are their means, and any pair of numbers is in the order of the terminations.", "The slab is bare and stoichiometric. A learned potential (PET-OMat) chose its cut and starting positions, from which r²SCAN relaxed it, with its middle held. A reconstruction may have been missed, and no other thickness was tried."], "values": {"mean_surface_energy_J_per_m2": 1.48, "work_function_eV": [4.99, 4.85], "mean_tensile_surface_stress_averaged_over_directions_N_per_m": 1.2, "outer_atoms_move_out_from_slab_middle_A": [{"As": -0.1}, {"Pd": -0.11}]}, "structure": {"cell": {"a": 4.01, "c": 7.035}, "sites": [["Pd", "1a", 0, 0, 0], ["Pd", "4i", 0, 0.5, 0.2881], ["In", "1c", 0.5, 0.5, 0], ["As", "1b", 0, 0, 0.5]], "relaxed_in": "r²SCAN", "starting_structure": "a calculated one from the Materials Project", "slab": {"atoms": 14, "thickness_A": 14.1, "surface_cell": {"a": 4.01, "b": 4.01, "gamma": 90.0}}}, "ground_state": {"method": "r²SCAN", "program": "dft", "energy_above_hull_meV_per_atom": 0, "magnetic_order": "none"}, "notes_on_the_results": {"notes": ["Another cut of this face gives 1.5 J/m²."]}, "run_times": {"this_property": ["The learned potential PET-OMat, first guess at the structure, which DFT may not use (7 atoms): 6 s on 4 vCPUs (AMD EPYC).", "The learned potential PET-OMat, screening and relaxations of candidate slabs, 3 runs (at most 112 atoms): from 28 s (1 face) to 2.1 min (13 faces) on 16 vCPUs, summing to 3.4 min.", "r²SCAN relaxation in a fixed cell, 5 runs (cell with vacuum, 4 steps): from 11 s (14 atoms, 81 k-points) to 85 s (56 atoms, 27 k-points) on 16 vCPUs (AMD EPYC), summing to 3.7 min.", "r²SCAN single point, 6 runs: from 21 s (14 atoms, 10×10×10 k-mesh) to 1.9 min (56 atoms, 56 k-points, cell with vacuum) on 16 vCPUs (AMD EPYC), summing to 5.2 min.", "r²SCAN single point, 4 runs: from 29 s (7 atoms, 1,960 k-points) to 62 s (7 atoms, 1,800 k-points) on 4 vCPUs (AMD EPYC), summing to 3.1 min.", "Together these used 3.5 vCPU-hours.", "These runs were for 5 cuts of its faces together."]}}